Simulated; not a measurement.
{"series": "The resistance of the (41-53) twin boundary in WC type conductors", "what_changes": "the conductor, and with it any crystal structure and the boundary's lowest form, such as which element lies on its plane", "about": "These values are gathered from the members' own records, and the series may have further members that aren't given here. A pair of members is compared in the methods that have both. The methods disagree on it if two put it in opposite orders, each by more than any stated margin, and it's otherwise too close to tell if one is within that margin. Signs are counted likewise. A percentage is null where the mean size is within the margin. Agreement between methods doesn't show that they're right.", "quantities": [{"quantity": "the specific resistance at 300 K, in fΩ m²", "methods_and_checks": [{"for": ["MoP (WC type)", "TaN (WC type)"], "about": "Landauer transmission from plane-wave DFT, in r²SCAN, PBEsol and LAK (the meta-GGA of Lebeda, Aschebrock and Kümmel), across one flat, ordered boundary that r²SCAN relaxed from potentials' proposals. The resistance leaves out the perfect crystals' ballistic one. We found no usable measurement of the resistance of a boundary or fault in such a compound. On elemental metals' clean boundaries this method missed its lab check, as in earlier studies, since real polycrystals resisted up to several times as much."}, {"for": ["WC (WC type)"], "about": "Landauer transmission from plane-wave DFT, in r²SCAN, PBEsol, LAK (the meta-GGA of Lebeda, Aschebrock and Kümmel) and PBEsol+SOC (with spin–orbit coupling), across one flat, ordered boundary that r²SCAN relaxed from potentials' proposals. The resistance leaves out the perfect crystals' ballistic one. We found no usable measurement of the resistance of a boundary or fault in such a compound. On elemental metals' clean boundaries this method missed its lab check, as in earlier studies, since real polycrystals resisted up to several times as much."}], "members": [{"member": "MoP (WC type)", "r²SCAN": 2.37, "PBEsol": 2.19, "LAK": 2.55}, {"member": "TaN (WC type)", "note": "Few or none of the search's random starts led straight to this form, so a lower one may well exist. In r²SCAN, PBEsol and LAK: a crystal has few channels. ", "r²SCAN": 38.7, "PBEsol": 32.6, "LAK": 54.4}, {"member": "WC (WC type)", "r²SCAN": 6.1, "PBEsol": 5.27, "LAK": 7.36, "PBEsol+SOC": 6.08}], "agreement": {"margin": 0.02, "all methods": {"on_each_member's_sign": {"agree": 3, "disagree": 0}, "on_each_pair's_order": {"agree": 3, "disagree": 0}}, "PBEsol against r²SCAN": {"on_each_member's_sign": {"agree": 3, "disagree": 0}, "on_each_pair's_order": {"agree": 3, "disagree": 0}, "mean_difference": -2.37, "mean_absolute_difference_as_percent_of_the_mean_size": 15.1, "mean_absolute_difference_in_changes_between_members_as_percent_of_their_mean_size": 16.3}, "LAK against r²SCAN": {"on_each_member's_sign": {"agree": 3, "disagree": 0}, "on_each_pair's_order": {"agree": 3, "disagree": 0}, "mean_difference": 5.71, "mean_absolute_difference_as_percent_of_the_mean_size": 36.3, "mean_absolute_difference_in_changes_between_members_as_percent_of_their_mean_size": 42.7}}}]}